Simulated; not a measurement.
{"formula": "Tl2CuSnS4", "space_group": "I-4", "property": "relaxed structure and formation energy", "method": {"name": "r²SCAN+rVV10", "program": "our DFT code"}, "notes": ["A learned potential took the relaxation's first steps, and DFT finished it. No distortion of lower symmetry was looked for, except any that an order of spins or orbitals brings, so the crystal may be unstable against one.", "The values with spin–orbit coupling rest on a further run, with no atom moved and the spins started along c. All the others leave it out. In our tests on six compounds, our DFT code and VASP differed by 0.01 eV per atom on average in the coupling's effect on the formation energy.", "The hull is built from a list of measured and predicted phases of these elements, in the same method. Most of those were relaxed by a learned potential and then loosely by DFT, which in a few left the potential's cell as it was.", "In our tests the cohesive energies of 22 transition metals missed by 0.4 eV per atom on average, and a compound carries its elements' errors in proportion.", "Without spin–orbit coupling, which lowers free atoms of Tl, Pb, Bi and Po, the cohesive energy is too high.", "A label such as Tl1 counts that element's sites, in the structure's order.", "The formation energy is relative to hcp Tl, fcc Cu, grey Sn and orthorhombic S₈.", "Our list of phases has no other structure of this formula, so none was compared.", "Its gap is called direct or indirect in the zone of the magnetic cell, which is twice as large as the crystal's primitive cell and folds its bands.", "Without a U, the gap in r²SCAN+rVV10 of a compound with moments on an open d shell can be several times too narrow.", "r²SCAN+rVV10 can choose the wrong magnetic order, or give one to a crystal that really has none."], "caution": "Some of these results are doubtful; see the notes after them.", "values": {"formation_energy_eV_per_atom": -0.41, "energy_above_hull_meV_per_atom": 55, "cohesive_energy_eV_per_atom": 3.49, "band_gap_eV": 0.32, "gap_is_direct": false, "least_direct_gap_eV": 0.46, "density_g_per_cm3": 6.07, "volume_Å3_per_atom": 24.58, "magnetic_order": "antiferromagnetic", "kind_of_order_is_decided_in_this_method": false, "net_moment_μB_per_formula_unit": 0.0, "formation_energy_with_spin_orbit_eV_per_atom": -0.37, "band_gap_with_spin_orbit_eV": 0.3, "dimensions_of_bonding": 3, "is_polar": false, "nearest_neighbours_Å": {"Cu–S": 2.27, "Sn–S": 2.42, "Tl–S": 3.09}, "neighbours": {"Tl1": "4 S at 3.09 Å [TlS₄, with angles of 93 and 153°]", "Tl2": "8 S (4 at 3.25 and 4 at 3.39 Å) [distorted TlS₈ triangular dodecahedron]", "Cu": "4 S at 2.27 Å [CuS₄, with angles of 96 and 142°]", "Sn": "4 S at 2.42 Å [SnS₄ tetrahedron, angles 104 to 121°]", "S": "1 Cu at 2.27 Å, 1 Sn at 2.42 Å (Cu–S–Sn 120°) and 3 Tl (1 at 3.09, 1 at 3.25 and 1 at 3.39 Å)"}, "shortest_distances_of_other_pairs_Å": {"Tl–Cu": 3.84, "Tl–Sn": 3.84}, "lowest_mixture_of_other_formulas": [{"formula": "Tl2SnS3", "space_group": "Pnma", "share_of_atoms": 0.375, "formation_energy_eV_per_atom": -0.519, "structure_is_from": "our own calculations"}, {"formula": "Tl4SnS4", "space_group": "P2_1/c", "share_of_atoms": 0.281, "formation_energy_eV_per_atom": -0.499, "structure_is_from": "the Materials Project"}, {"formula": "Cu3SnS4", "space_group": "I-42m", "share_of_atoms": 0.25, "formation_energy_eV_per_atom": -0.438, "structure_is_from": "Alexandria"}, {"formula": "CuS2", "space_group": "Pnnm", "share_of_atoms": 0.094, "formation_energy_eV_per_atom": -0.214, "structure_is_from": "the Materials Project"}], "energy_above_that_mixture_meV_per_atom": 55}, "structure": {"cell": {"a": 7.154, "c": 7.685}, "sites": [["Tl", "2a", 0, 0, 0], ["Tl", "2c", 0, 0.5, 0.25], ["Cu", "2b", 0, 0, 0.5], ["Sn", "2d", 0, 0.5, 0.75], ["S", "8g", 0.1613, 0.2534, 0.5954]], "relaxed_in": "r²SCAN+rVV10", "before_relaxation": {"source": "a calculated one from the Alexandria database", "space_group": "I-4", "cell": {"a": 7.203, "c": 8.057}, "sites": [["Tl", "2a", 0, 0, 0], ["Tl", "2c", 0, 0.5, 0.25], ["Cu", "2b", 0, 0, 0.5], ["Sn", "2d", 0, 0.5, 0.75], ["S", "8g", 0.1592, 0.2557, 0.5939]]}}, "notes_on_the_results": {"notes": ["Through its 4 S, Tl1 shares edges with 4 Tl, and corners with 4 Cu and 4 Sn. Through its 8 S, Tl2 shares edges with 4 Tl, 4 Cu and 2 Sn, and corners with 8 Tl and 4 Sn. Through its 4 S, Cu shares edges with 4 Tl, and corners with 4 Tl and 4 Sn. Through its 4 S, Sn shares edges with 2 Tl, and corners with 8 Tl and 4 Cu.", "The Tl₂SnS₃ in the mixture lies 18 meV per atom below a measured form, which is in space group C2/m (COD 1540278).", "The magnetic order is undecided, since the lowest states are too close to rank with confidence.", "The gap depends on the order: in r²SCAN+rVV10 and on the same k-points, another state, with a net moment of 1.0 μB per formula unit, has a gap that is 0.17 eV narrower.", "Spin–orbit coupling changes the gap by at most a third, and on average narrows the direct gaps by under a third of the least one, so the bands are taken not to be inverted by it."], "on_the_method": {"known_error": "On compounds with a large volume per atom in our tests, it missed measured formation enthalpies by 0.06 eV per atom and volumes by 1.7% on average. Its competing phases and elements may have used any of our builds. Put on one zero, their energies agreed within 0.13 meV per atom in nine of ten, but about one magnetic run in fifty ended in another state."}}, "run_times": {"relaxation_and_ground_state": ["The learned potential PET-MAD, first guess at the structure, which DFT may not use (8 atoms): 9 s on 4 vCPUs (AMD EPYC).", "Our DFT code, r²SCAN+rVV10 single point, 4 runs (8 atoms): from 8 s (96 k-points, light settings) to 17 s (4×4×4 k-mesh, spin-polarised) on 4 vCPUs (Intel Xeon), summing to 52 s.", "Our DFT code, r²SCAN+rVV10 single point, 5 runs (spin-polarised): from 12 s (8 atoms, 6×6×6 k-mesh) to 25 s (16 atoms, 48 k-points, light settings) on 16 vCPUs (Intel Xeon), summing to 90 s.", "Our DFT code, r²SCAN+rVV10 relaxation, 4 runs (spin-polarised): from 17 s (8 atoms, 96 k-points, 7 steps) to 76 s (16 atoms, 108 k-points, 4 steps) on 16 vCPUs (Intel Xeon), summing to 2.3 min.", "Our DFT code, r²SCAN+rVV10 single point with band energies, 4 runs (16 atoms, spin-polarised): from 19 s (32 k-points, bands at 15 k-points) to 2.8 min (108 k-points, bands at 212 k-points) on 16 vCPUs (Intel Xeon), summing to 5.8 min.", "Our DFT code, r²SCAN+rVV10+SOC single point with band energies, 2 runs (16 atoms, 32 k-points): 36 s (with a search for the band edges over many further k-points) and 44 s (bands at 15 k-points) on 16 vCPUs.", "Together these used 3.0 vCPU-hours."]}}